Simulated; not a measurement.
{"formula": "LaPt", "space_group": "Cmcm", "property": "relaxed structure and ground state", "method": {"name": "optB86b-vdW", "program": "VASP 6.6.1", "in_general": "The crystal is relaxed with density functional theory in VASP, a plane-wave PAW code, using optB86b-vdW, a nonlocal van der Waals functional, with spin. DFT starts from a learned potential's guess (PET-MAD or PET-OMat) where that lies near the starting structure, and from the starting structure too where the guess goes far. A few collinear magnetic orders are tried wherever a moment survives, and the relaxation keeps the starting symmetry unless such an order lowers it. All this is at 0 K, for perfectly ordered crystals, without zero-point energy, spin–orbit coupling or a Hubbard U. VASP gives the energies, forces and stresses, and our own optimiser moves the atoms and the cell, with the stress corrected for the finite cutoff."}, "values": {"volume_Å3_per_atom": 24.88, "density_g_per_cm3": 11.15, "formation_energy_eV_per_atom": -1.185, "band_gap_eV": 0.0, "magnetic_order": "none"}, "structure": {"cell": {"a": 3.949, "b": 11.087, "c": 4.545}, "sites": [["La", "4c", 0, 0.1351, 0.25], ["Pt", "4c", 0, 0.4075, 0.25]], "relaxed_in": "optB86b-vdW", "starting_structure": "a calculated one from the Materials Project", "before_relaxation": {"space_group": "Cmcm", "cell": {"a": 3.985, "b": 11.166, "c": 4.546}, "sites": [["La", "4c", 0, 0.1356, 0.25], ["Pt", "4c", 0, 0.4088, 0.25]]}}, "notes_on_the_results": {"notes": ["Relaxed LaPt: space group Cmcm, 4 atoms in the primitive cell, 24.88 Å³ per atom, 11.15 g/cm³", "Neighbours: La has 7 Pt (1 at 3.02, 4 at 3.05 and 2 at 3.20 Å) and 8 La (2 at 3.76, 4 at 3.94 and 2 at 3.95 Å). Pt has 7 La (1 at 3.02, 4 at 3.05 and 2 at 3.20 Å) and 2 Pt at 3.06 Å.", "Formation energy: −1.185 eV per atom, from double hcp La (space group P6_3/mmc) and fcc Pt (space group Fm-3m).", "Magnetism: no moments. No lower state came from starting with parallel or opposed spins.", "Band gap (optB86b-vdW): none, so it is a metal. The density of states at the Fermi level, averaged over about 0.1 eV, is 0.73 per eV per atom."]}, "run_times": {"this_calculation": ["VASP, optB86b-vdW single point, 8 runs (light settings): from 33 s (4 atoms, 240 k-points) to 1.7 min (8 atoms, 120 k-points, spin-polarised) on 16 vCPUs, summing to 9.9 min.", "The learned potential PET-OMat, finite-difference Hessian to precondition DFT's relaxation, 2 runs (4 atoms): 8 s each on 4 vCPUs (Intel Xeon).", "VASP, optB86b-vdW relaxation, 2 runs (4 atoms): 4.0 min (200 k-points, 5 steps) and 6.7 min (1,200 k-points, 4 steps) on 16 vCPUs.", "VASP, optB86b-vdW single point with band energies (4 atoms, 480 k-points, bands at 214 k-points): 1.8 min on 16 vCPUs (AMD EPYC).", "Together these used 6.0 vCPU-hours."]}}